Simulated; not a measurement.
{"formula": "La6Ru3Te", "space_group": "P2_1/m", "property": "relaxed structure and formation energy", "method": {"name": "r²SCAN", "program": "dft", "known_error": "On alloys and other crystals with few anions or none in our tests, it missed measured formation enthalpies by 0.05 eV per atom and volumes by 1.5% on average. Its competing phases and elements may have used any of our builds. Put on one zero, their energies agreed within 0.13 meV per atom in nine of ten, but about one magnetic run in fifty ended in another state."}, "notes": ["The values with spin–orbit coupling rest on a further run, with no atom moved. All the others leave it out.", "The hull is built from a list of measured and predicted phases of these elements, in the same method. Most of those were relaxed by a learned potential and then loosely by DFT, which in a few left the potential's cell as it was.", "In our tests the cohesive energies of 22 transition metals missed by 0.4 eV per atom on average, and a compound carries its elements' errors in proportion.", "The states at the Fermi level are averaged over about 0.1 eV.", "A label such as La1 counts that element's sites, in the structure's order.", "The formation energy is relative to double hcp La, hcp Ru and trigonal Te.", "Our list of phases has no other structure of this formula, so none was compared."], "structure": {"cell": {"a": 12.194, "b": 4.318, "c": 12.003, "beta": 108.47}, "sites": [["La", "2e", 0.0422, 0.25, 0.4046], ["La", "2e", 0.1049, 0.25, 0.9492], ["La", "2e", 0.3539, 0.25, 0.5639], ["La", "2e", 0.5666, 0.25, 0.9107], ["La", "2e", 0.7502, 0.25, 0.2257], ["La", "2e", 0.8031, 0.25, 0.7361], ["Ru", "2e", 0.0152, 0.25, 0.1705], ["Ru", "2e", 0.3474, 0.25, 0.8881], ["Ru", "2e", 0.8126, 0.25, 0.4943], ["Te", "2e", 0.424, 0.25, 0.3126]], "relaxed_in": "r²SCAN", "before_relaxation": {"source": "a calculated one from the Alexandria database", "space_group": "P2_1/m", "cell": {"a": 12.122, "b": 4.294, "c": 12.124, "beta": 107.88}, "sites": [["La", "2e", 0.0368, 0.25, 0.4014], ["La", "2e", 0.1092, 0.25, 0.9549], ["La", "2e", 0.3529, 0.25, 0.5576], ["La", "2e", 0.5693, 0.25, 0.91], ["La", "2e", 0.7485, 0.25, 0.2249], ["La", "2e", 0.8026, 0.25, 0.7379], ["Ru", "2e", 0.0209, 0.25, 0.1705], ["Ru", "2e", 0.344, 0.25, 0.9003], ["Ru", "2e", 0.8125, 0.25, 0.4935], ["Te", "2e", 0.4289, 0.25, 0.3144]]}}, "values": {"formation_energy_eV_per_atom": -0.583, "energy_above_hull_meV_per_atom": 31, "cohesive_energy_eV_per_atom": 5.06, "band_gap_eV": 0.0, "states_at_fermi_level_per_eV_per_atom": 0.49, "unenhanced_sommerfeld_coefficient_mJ_per_K2_per_mol_of_atoms": 1.16, "density_g_per_cm3": 7.0, "volume_Å3_per_atom": 29.97, "magnetic_order": "none", "formation_energy_with_spin_orbit_eV_per_atom": -0.579, "band_gap_with_spin_orbit_eV": 0.0, "states_at_fermi_level_with_spin_orbit_per_eV_per_atom": 0.49, "dimensions_of_bonding": 3, "is_polar": false, "nearest_neighbours_Å": {"La–Ru": 2.6, "La–Te": 3.38}, "neighbours": {"La1": "4 Ru (1 at 2.72, 2 at 2.81 and 1 at 3.30 Å) and 6 La (3 at 3.53, 2 at 3.62 and 1 at 3.67 Å)", "La2": "4 Ru (2 at 2.75, 1 at 3.18 and 1 at 3.26 Å, the nearest two 104° apart) and 5 La (1 at 3.76, 2 at 3.81 and 2 at 3.83 Å)", "La3": "2 Ru at 2.89 Å (97° apart), 3 Te (1 at 3.38 and 2 at 3.41 Å) and 3 La (1 at 3.67 and 2 at 3.83 Å)", "La4": "3 Ru (1 at 2.60 and 2 at 3.16 Å), 2 Te at 3.47 Å and 3 La (1 at 3.73 and 2 at 3.75 Å)", "La5": "4 Ru (2 at 2.63, 1 at 3.07 and 1 at 3.50 Å, the nearest two 110° apart) and 6 La at 3.53 to 3.83 Å", "La6": "3 Ru (1 at 2.94 and 2 at 3.04 Å), 2 Te at 3.41 Å and 3 La (2 at 3.62 and 1 at 3.76 Å)", "Ru1": "7 La at 2.72 to 3.50 Å", "Ru2": "6 La (3 at 2.60 to 2.63 and 3 at 3.16 to 3.26 Å) [octahedron, uneven bonds, angles 80 to 110°]", "Ru3": "7 La at 2.81 to 3.30 Å", "Te": "7 La (1 at 3.38, 4 at 3.41 and 2 at 3.47 Å)"}, "lowest_mixture_of_other_formulas": [{"formula": "La2Ru", "space_group": "Pnma", "share_of_atoms": 0.6, "formation_energy_eV_per_atom": -0.319, "structure_is_from": "OQMD"}, {"formula": "La6RuTe5", "space_group": "C2/m", "share_of_atoms": 0.24, "formation_energy_eV_per_atom": -1.598, "structure_is_by_analogy": true}, {"formula": "LaRu", "space_group": "P6_3/mmc", "share_of_atoms": 0.16, "formation_energy_eV_per_atom": -0.244, "structure_is_from": "OQMD"}], "energy_above_that_mixture_meV_per_atom": 31}, "notes_on_the_results": {"notes": ["DFT reaches this structure both by itself and after a learned potential has taken the relaxation's first steps. No distortion of lower symmetry was looked for, except any that an order of spins or orbitals brings, so the crystal may be unstable against one.", "Through its 3 Te, La3 shares edges with 4 La, and corners with 10 La (La–Te–La 74 to 165°). Through their 2 Te, La4 and La6 each share edges with 2 La, and corners with 8 La (La–Te–La 74 to 165°). That count leaves out Ru.", "No lower state came from starting with parallel or opposed spins."]}, "run_times": {"relaxation_and_ground_state": ["The learned potential PET-MAD, first guess at the structure, which DFT may not use (20 atoms): 20 s on 4 vCPUs (AMD EPYC).", "r²SCAN single point, 2 runs (20 atoms, 18 k-points, spin-polarised): 3.2 to 4.2 min each on 4 vCPUs (Intel Xeon).", "r²SCAN single point, 12 runs (20 atoms): from 13 s (56 k-points, light settings) to 37 s (56 k-points, spin-polarised, light settings) on 16 vCPUs (AMD EPYC), summing to 4.9 min.", "r²SCAN relaxation, 2 runs (20 atoms, 7 steps): 22 s (32 k-points) and 46 s (81 k-points) on 16 vCPUs.", "r²SCAN single point with band energies (20 atoms, 84 k-points, bands at 148 k-points): 43 s on 16 vCPUs (AMD EPYC).", "r²SCAN single point with density of states (20 atoms, 36 k-points, 288-point k-mesh for the density of states): 35 s on 16 vCPUs (AMD EPYC).", "r²SCAN+SOC single point with density of states (20 atoms, 36 k-points, 288-point k-mesh for the density of states): 1.9 min on 16 vCPUs (AMD EPYC).", "Together these used 3.0 vCPU-hours."]}}